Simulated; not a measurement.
{"formula": "Sr2InTaO6", "space_group": "Fm-3m", "property": "electronic permittivity and Born charges", "method": {"name": "HSE06 perturbation theory, with the ions held, on the structure from r²SCAN", "program": "dft", "known_error": "In our tests of HSE06 on 19 crystals without moments, the electronic permittivity was typically 2% from the measured one, and at worst 35% too low."}, "notes": ["The indices and the reflectance, at normal incidence, hold well below the gap and above the vibrations, and the polarisability is by Clausius and Mossotti's relation.", "Tensors have x along a and y in the plane of a and b, and a Born tensor is that of the atom at its site's listed position, with a row for each direction of the field.", "The values leave out spin–orbit coupling.", "The remaining notes are on the crystal's structure and ground state.", "In a wide-gap oxide of Ti, V, Nb, Ta, Mo or W, the gap in r²SCAN is typically 0 to 15% below the measured edge of absorption, by our tests.", "With spin–orbit coupling a gap in r²SCAN is usually too narrow, so it needn't be nearer the real one than the gap without."], "caution": "Some of these results are doubtful; see the notes after them.", "values": {"electronic_permittivity": 3.88, "refractive_index": 1.97, "principal_refractive_indices": [1.969, 1.969, 1.969], "birefringence": 0.0, "reflectance_below_the_gap": 0.106, "electronic_polarisability_Å3_per_formula_unit": 16.0, "electronic_permittivity_tensor": [[3.88, 0, 0], [0, 3.88, 0], [0, 0, 3.88]], "born_charges_e": [{"site": "Sr", "mean": 2.57}, {"site": "In", "mean": 3.92}, {"site": "Ta", "mean": 6.42}, {"site": "O", "mean": -2.58, "tensor": [[-4.1, 0, 0], [0, -1.82, 0], [0, 0, -1.82]]}]}, "structure": {"cell": {"a": 8.174}, "sites": [["Sr", "8c", 0.25, 0.25, 0.25], ["In", "4a", 0, 0, 0], ["Ta", "4b", 0.5, 0.5, 0.5], ["O", "24e", 0.2589, 0, 0]], "relaxed_in": "r²SCAN", "starting_structure": "a calculated one from the Materials Project"}, "ground_state": {"method": "r²SCAN", "program": "dft", "energy_above_hull_meV_per_atom": 38, "magnetic_order": "none"}, "notes_on_the_results": {"notes": ["The structure's stability wasn't tested in HSE06. In r²SCAN a vibration at Γ is imaginary, at 168i cm⁻¹.", "The remaining notes are on the crystal's structure and ground state.", "The crystal lies 38 meV per atom above another structure of this formula, a measured one (COD 1544359) in space group P2_1/c."]}, "run_times": {"this_property": ["HSE06 single point (10 atoms, 16 k-points): 7 s on 16 vCPUs (AMD EPYC).", "HSE06 DFPT permittivity and Born charges with their ground state (10 atoms, 16 k-points, further k-points of its own for the field's response): 18 s on 16 vCPUs (AMD EPYC).", "Together these used 6.7 vCPU-minutes."]}}